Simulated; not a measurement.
{"formula": "IrSi3P3", "space_group": "P2_1", "property": "Seebeck coefficient against doping and temperature", "of": {"carriers": "electrons"}, "method": {"name": "Boltzmann equation at a constant relaxation time, on r²SCAN's bands with spin–orbit coupling", "program": "The DFT code and BoltzTraP2 26.3.1", "known_error": "In our only tests with gaps over 1 eV in r²SCAN, on three oxides and TiCoSb, whose gaps reach 2.2 eV, it fell short of all 14 measured coefficients, typically by a third. Our checks add no k-points between the lines that a note describes, so a value can occasionally be off by several times what they show, above all where many bands cross near an edge, as in a supercell."}, "notes": ["Each mass is that of one parabolic band with as many electrons and the same conductivity or Seebeck coefficient.", "The values without an axis are for grains of all orientations side by side. In so low a symmetry the axes are the conductivity's principal ones, which are found anew at each doping and temperature.", "While one sign of carrier conducts, the coefficient depends on how the relaxation time changes with energy, and not on its length. The second set of values has scattering in proportion to the density of states, which in doped crystals missed measurements by more, nearly always falling short, and sometimes had the wrong sign.", "The highest power factor is sought among the dopings of 10¹⁷ to 10²¹ per cm³ that give the coefficient the carriers' own sign, and leave the Fermi level within 0.5 eV of the gap.", "Doping only moves the Fermi level in the static crystal's bands, which is crude at 10²¹ per cm³. Phonon drag and polarons are left out, and whether the crystal can be so doped or so heated isn't calculated.", "The remaining notes are on the crystal's structure and ground state.", "The gap in r²SCAN is typically 20 to 30% too narrow, by our tests."], "caution": "The crystal's structure or ground state is in some doubt; see the notes after the results.", "values": {"net_doping_per_cm3": [1e+18, 1e+19, 1e+20, 1e+21], "seebeck_coefficient_microvolt_per_K": {"300 K": [-533, -338, -166, -58], "600 K": [-647, -450, -259, -98], "900 K": [-704, -506, -311, -130]}, "seebeck_coefficient_with_scattering_by_density_of_states_microvolt_per_K": {"300 K": [-458, -263, -98, 3], "600 K": [-562, -365, -177, -30], "900 K": [-625, -427, -233, -64]}, "seebeck_coefficient_by_axis_microvolt_per_K": {"best conducting": {"300 K": [-539, -344, -168, -47], "600 K": [-642, -444, -251, -83], "900 K": [-692, -494, -298, -113]}, "second": {"300 K": [-537, -343, -180, -81], "600 K": [-674, -477, -287, -120], "900 K": [-728, -530, -334, -146]}, "third": {"300 K": [-503, -308, -133, -64], "600 K": [-628, -431, -245, -122], "900 K": [-720, -522, -331, -179]}}, "conductivity_over_relaxation_time_1e18_per_ohm_m_s": {"300 K": [0.043, 0.43, 4.1, 30], "600 K": [0.035, 0.35, 3.4, 25], "900 K": [0.027, 0.27, 2.7, 21]}, "conductivity_over_relaxation_time_by_axis_1e18_per_ohm_m_s": {"best conducting": {"300 K": [0.086, 0.85, 8.3, 58], "600 K": [0.07, 0.7, 6.7, 47], "900 K": [0.052, 0.52, 5.0, 37]}, "second": {"300 K": [0.026, 0.25, 2.4, 25], "600 K": [0.024, 0.24, 2.4, 22], "900 K": [0.021, 0.21, 2.1, 18]}, "third": {"300 K": [0.019, 0.18, 1.5, 8.3], "600 K": [0.012, 0.12, 1.1, 7.6], "900 K": [0.0093, 0.092, 0.89, 7.3]}}, "undoped_seebeck_coefficient_microvolt_per_K": {"900 K": -375}, "undoped_seebeck_coefficient_with_scattering_by_density_of_states_microvolt_per_K": {"900 K": -623}, "undoped_seebeck_coefficient_by_axis_microvolt_per_K": {"best conducting": {"900 K": -420}, "second": {"900 K": -313}, "third": {"900 K": -287}}, "undoped_conductivity_over_relaxation_time_1e18_per_ohm_m_s": {"900 K": 0.00066}, "undoped_conductivity_over_relaxation_time_by_axis_1e18_per_ohm_m_s": {"best conducting": {"900 K": 0.0012}, "second": {"900 K": 0.00053}, "third": {"900 K": 0.00024}}, "undoped_carriers_of_each_sign_per_cm3": {"900 K": 1.6e+16}, "fermi_level_above_the_conduction_band_bottom_eV": {"300 K": [-0.09, -0.03, 0.05, 0.19], "600 K": [-0.25, -0.13, -0.01, 0.17], "900 K": [-0.45, -0.27, -0.09, 0.13]}, "conductivity_mass_in_electron_masses": {"300 K": [0.65, 0.66, 0.69, 0.93], "600 K": [0.8, 0.8, 0.83, 1.1], "900 K": [1.0, 1.0, 1.1, 1.3]}, "seebeck_mass_in_electron_masses": {"300 K": [1.4, 1.4, 1.5, 2.0], "600 K": [1.6, 1.7, 1.7, 1.7], "900 K": [1.7, 1.7, 1.7, 1.7]}, "highest_power_factor_over_relaxation_time_1e10_W_per_m_K2_s": {"300 K": 13, "600 K": 30, "900 K": 39}, "doping_at_that_power_factor_per_cm3": {"300 K": 3e+20, "600 K": 4e+20, "900 K": 5e+20}, "seebeck_coefficient_at_that_power_factor_microvolt_per_K": {"300 K": -102, "600 K": -157, "900 K": -176}, "gap_of_these_bands_eV": 1.6}, "structure": {"cell": {"a": 6.078, "b": 5.884, "c": 13.041, "beta": 90.04}, "sites": [["Ir", "2a", 0.0154, 0, 0.12], ["Ir", "2a", 0.4861, 0.9276, 0.6205], ["Si", "2a", 0.0295, 0.8787, 0.8272], ["Si", "2a", 0.1245, 0.8687, 0.5724], ["Si", "2a", 0.13, 0.8931, 0.2852], ["Si", "2a", 0.34, 0.4292, 0.8185], ["Si", "2a", 0.4161, 0.3021, 0.5489], ["Si", "2a", 0.438, 0.4614, 0.0707], ["P", "2a", 0.0596, 0.4788, 0.5705], ["P", "2a", 0.0955, 0.6177, 0.0523], ["P", "2a", 0.1445, 0.5071, 0.3191], ["P", "2a", 0.3681, 0.0424, 0.7883], ["P", "2a", 0.3866, 0.0744, 0.0729], ["P", "2a", 0.4718, 0.0408, 0.3254]], "relaxed_in": "r²SCAN", "starting_structure": "a guess, made by putting other elements into another crystal's structure, and relaxing or resizing it with learned potentials"}, "ground_state": {"method": "r²SCAN", "program": "dft", "energy_above_hull_meV_per_atom": 31, "magnetic_order": "none"}, "notes_on_the_results": {"notes": ["The bands have a gap of 1.60 eV, against a gap of 1.65 eV without spin–orbit coupling.", "The sums count the calculated bands' states within 1.2 eV of the band edges, with BoltzTraP2's limit on the Fermi function's argument (fd._FD_XMAX) set to 60. For the second set, our script finds the mean squared velocity at each energy in bins of 0.005 meV, on up to eight randomly shifted k-meshes.", "BoltzTraP2 interpolated the bands from 1,833 k-points that symmetry leaves distinct, and misses further points near the edges by about 3 meV. The crystal's lattice planes lie up to 13.0 Å apart, so each k-point near a band edge was put on a line of 16 across the zone, at right angles to those planes. As a check, the sums were repeated with lines of half as many, and with a Fourier series that is smoother from one line to the next, each time with other random shifts. That changes the given tables of Seebeck coefficients and conductivities by 4% or less, with a coefficient's size taken as at least 86 μV/K and at most 500.", "The undoped values hang on the gap, and the coefficient above all on the assumption that electrons and holes have the same relaxation time. At 900 K they hold only for a perfect crystal, since a real one's defects can outnumber so few carriers. At 300 and 600 K so few carriers cross the gap that they aren't given.", "The remaining notes are on the crystal's structure and ground state.", "The crystal lies 31 meV per atom above another structure of this formula, one from our own calculations in space group Cm."]}, "run_times": {"this_property": ["r²SCAN+SOC single point with band energies, 6 runs (28 atoms, 24 k-points): from 34 s (bands at 9 k-points) to 4.7 min (bands at 127 k-points) on 16 vCPUs (Intel Xeon), summing to 18 min.", "r²SCAN+SOC single point with band energies, 7 runs (28 atoms, 24 k-points): from 4.2 min (bands at 195 k-points) to 21 min (bands at 196 k-points) on 16 vCPUs (Intel Xeon), summing to 60 min.", "BoltzTraP2, band interpolation and Boltzmann transport, 3 runs (28 atoms, 38 bands): from 88 s (949 irreducible k-points) to 2.0 min (1,833 irreducible k-points) on 4 vCPUs (AMD EPYC), summing to 5.0 min.", "Together these used 21 vCPU-hours."]}}